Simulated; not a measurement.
{"formula": "GaCr3Se6", "space_group": "P3m1", "property": "band gap", "method": {"name": "HSE06, without phonons or spin–orbit coupling", "program": "dft", "known_error": "In our tests HSE06 left no gap in two magnets that are measured to have one of about 1 eV or more."}, "notes": ["The calculation keeps the crystal's symmetry, so it could miss a gap that needs orbitals or charges to order, or atoms to pair.", "The remaining notes are on the crystal's structure and ground state.", "Without a U, r²SCAN can turn an insulating sulfide or selenide with moments into a metal, as r²SCAN did GaV₄S₈ in our tests, though most such metals had no gap in HSE06 either.", "r²SCAN can give a metal moments that are too large, or that the real one lacks, and can choose the wrong order."], "caution": "The crystal's structure or ground state is in some doubt; see the notes after the results.", "structure": {"cell": {"a": 7.43, "c": 18.222}, "sites": [["Ga", "1a", 0, 0, 0], ["Ga", "1a", 0, 0, 0.2561], ["Ga", "1b", "1/3", "2/3", 0.3381], ["Ga", "1c", "2/3", "1/3", 0.6749], ["Cr", "1a", 0, 0, 0.6234], ["Cr", "1b", "1/3", "2/3", 0.9525], ["Cr", "1c", "2/3", "1/3", 0.2984], ["Cr", "3d", 0.1767, 0.8233, 0.7968], ["Cr", "3d", 0.5024, 0.4976, 0.1274], ["Cr", "3d", 0.8383, 0.1617, 0.4677], ["Se", "1a", 0, 0, 0.3888], ["Se", "1a", 0, 0, 0.8688], ["Se", "1b", "1/3", "2/3", 0.2033], ["Se", "1b", "1/3", "2/3", 0.7179], ["Se", "1c", "2/3", "1/3", 0.0549], ["Se", "1c", "2/3", "1/3", 0.5386], ["Se", "3d", 0.1567, 0.8433, 0.5432], ["Se", "3d", 0.179, 0.821, 0.0473], ["Se", "3d", 0.4902, 0.5098, 0.876], ["Se", "3d", 0.5113, 0.4887, 0.3835], ["Se", "3d", 0.8214, 0.1786, 0.2101], ["Se", "3d", 0.8457, 0.1543, 0.7155]], "relaxed_in": "r²SCAN", "starting_structure": "a guess, made by putting other elements into another crystal's structure, and relaxing or resizing it with learned potentials"}, "values": {"band_gap_eV": 0.0}, "ground_state": {"method": "r²SCAN", "program": "dft", "energy_above_hull_meV_per_atom": 15, "band_gap_eV": 0.0, "magnetic_order": "ferromagnetic", "kind_of_order_is_decided_in_this_method": false}, "notes_on_the_results": {"notes": ["It isn't counted as a half-metal in HSE06: the majority spin has a gap of 0.08 eV, but the Fermi level lies at or beyond its lower edge.", "The remaining notes are on the crystal's structure and ground state.", "The magnetic order is undecided, since the lowest states are too close to rank with confidence."]}, "run_times": {"this_property": ["HSE06 single point with band energies, 2 runs (40 atoms, 9 k-points, bands at 3 k-points, spin-polarised): 5.3 to 7.6 min each on 32 vCPUs (Intel Xeon).", "PBEsol+U single point, 6 runs (40 atoms, 4 k-points, spin-polarised): 27 to 64 s each on 4 vCPUs (Intel Xeon), summing to 5.2 min.", "PBEsol+U search for the lowest filling of the orbitals (40 atoms, 4 k-points, spin-polarised, light settings): 6.1 min on 16 vCPUs (AMD EPYC).", "Together these used 8.9 vCPU-hours."]}}